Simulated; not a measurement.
{"formula": "CuCo2S4", "space_group": "Fd-3m", "property": "surface energy and work function", "of": {"face": "(1 1 0)", "terminations": ["S, with Co at 0.16 Å beneath it as cut", "CuCoS2, with S at 1.50 Å beneath it as cut"]}, "method": {"name": "r²SCAN on a slab", "program": "dft", "known_error": "In our r²SCAN tests, work functions were 0.2 eV too low on average and up to 0.7 (37 faces of 16 crystals), and five elements' mean surface energies within 21% of measurement; compounds' are untested."}, "notes": ["The slab has no spin, so any moment that Co would take up at the face is left out.", "The surface stress is rough: in our test on one face of a metal, it went from 0.8 to 1.9 N/m with the mesh and the thickness.", "The cut breaks 12.7 Co–S (2.25 Å) and 3.2 Cu–S (2.24 Å) bonds per nm², for the two new faces together.", "The slab's two sides differ, so its energy and stress are their means, and any pair of numbers is in the order of the terminations.", "The slab is bare and stoichiometric. A learned potential (PET-OMat) chose its cut and starting positions, from which r²SCAN relaxed it, with its middle held. A reconstruction may have been missed, and no other thickness was tried."], "values": {"mean_surface_energy_J_per_m2": 1.03, "work_function_eV": [5.47, 5.62], "mean_tensile_surface_stress_averaged_over_directions_N_per_m": 0.6, "outer_atoms_move_out_from_slab_middle_A": [{"S": 0.02}, {"Cu": -0.41, "Co": -0.31, "S": 0.1}]}, "structure": {"origin_choice": 2, "cell": {"a": 9.428}, "sites": [["Cu", "8a", 0.125, 0.125, 0.125], ["Co", "16d", 0.5, 0.5, 0.5], ["S", "32e", 0.2621, 0.2621, 0.2621]], "relaxed_in": "r²SCAN", "starting_structure": "a measured one from the Crystallography Open Database", "slab": {"atoms": 56, "thickness_A": 13.3, "surface_cell": {"a": 6.67, "b": 9.43, "gamma": 90.0}}}, "ground_state": {"method": "r²SCAN", "program": "dft", "energy_above_hull_meV_per_atom": 0, "magnetic_order": "none"}, "notes_on_the_results": {"notes": ["Relaxing forms new S–S bonds of 2.17 Å."]}, "run_times": {"this_property": ["The learned potential PET-OMat, first guess at the structure, which DFT may not use (14 atoms): 10 s on 4 vCPUs (AMD EPYC).", "The learned potential PET-OMat, screening and relaxations of candidate slabs, 3 runs (at most 112 atoms): from 2.0 min (1 face) to 6.0 min (8 faces) on 16 vCPUs, summing to 10 min.", "r²SCAN relaxation in a fixed cell, 5 runs (cell with vacuum): from 33 s (28 atoms, 36 k-points, 5 steps) to 2.4 min (84 atoms, 16 k-points, 6 steps) on 16 vCPUs (AMD EPYC), summing to 6.8 min.", "r²SCAN single point, 7 runs: from 29 s (28 atoms, 81 k-points, cell with vacuum) to 2.5 min (84 atoms, 36 k-points, cell with vacuum) on 16 vCPUs (AMD EPYC), summing to 9.8 min.", "r²SCAN single point, 3 runs (14 atoms): from 99 s (972 k-points) to 2.9 min (1,080 k-points) on 4 vCPUs (AMD EPYC), summing to 6.3 min.", "Together these used 7.6 vCPU-hours.", "These runs were for 5 cuts of its faces together."]}}